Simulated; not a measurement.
{"what": "One Ar atom of 25 eV hits bare W(110), after adding 14.2 O per nm², along the normal, as an ion from a plasma would", "aimed_at": "a point 0.1 Å from the middle of the widest gap between the top atoms", "series": "Other records change one of the energy, the projectile, the angle, the aim and the surface.", "method": "Born–Oppenheimer dynamics on r²SCAN forces from plane-wave PAW DFT in VASP, at a cutoff of 400 eV, with the PAW files W_sv_GW, O_GW_new and Ar_GW, the Γ point, Gaussian smearing of 0.2 eV and no dipole correction. Our script moved the atoms by velocity Verlet, with a varying time step. The slab was relaxed in r²SCAN, to forces of 0.02 eV/Å, and starts at rest, with no thermal or zero-point motion. The Ar arrives as a neutral atom with 25 eV far from the surface, and stands for an ion that has been neutralised on its way in. The atoms at the slab's back are on weak springs, with friction and a mass of at least 16 daltons, so that they take up the shock as a deep solid would. Atoms over 5.4 Å to the side of the first contact have a weaker friction, which takes up what would have spread sideways, unless the projectile has touched them or they're off their sites. Spin-polarised states are tried as atoms come loose, but only for H and for those with two or more unpaired electrons when free, and not always for fast ones, which can be taken out from 1 Å beyond a bond's length. If a trial's state is lower, and the atom or group that gains the moment is loose, that gets the difference back as motion, having been pulled back by too high a state. Otherwise the difference is lost. Whatever comes clear of the slab is taken out of the cell, and its energy is corrected for the rest of its way by calculating it and the slab apart. The run ends 60 fs after the last atom had 1 eV or was on its way out, or at a limit of time or steps. It goes on for up to 510 fs after the hardest collision while a halogen, or a projectile heavier than He, is driven in and most of the energy is potential, since it may then rebound. If a bond has changed, an atom other than H is over 2 Å from its place, or the slab has gained or lost an atom, it's then relaxed with its back held, which is a sudden quench.", "surface": "The slab was cut from the bulk crystal, with 5 atomic layers. The lowest 2 are held at the bulk's places. The modified layer is the lowest of 25,425 structures that a search on learned potentials tried, of which r²SCAN+rVV10 in our DFT code relaxed and ranked the best. It needn't be the form that a plasma leaves. For this impact it was repeated sideways, to 2.17 times the area. The cell is W₁₃₀O₂₆, over 184 Å², and 10.1 Å thick. Here only 26 atoms count as its back, and the rest are free.", "known_errors": "This is one trajectory, and no yield or mean. The first collision changes smoothly with the aim and the energy, but what leaves and what damage stays can change wholly with a shift of a few tenths of an Å, as a real surface's vibrations would bring. The surface is undamaged, where one under a plasma is soon disordered. The electrons stay in their ground state, so an ion's neutralisation energy and any heating of the electrons are left out. Along the part of its path that lies no more than 1 Å outside the slab, Lindhard and Scharff's formula puts the projectile's loss to them at 0.9 eV (4% of its energy), which is only a rough guide for so slow an atom. The usual cells' sizes and frictions were tested with the learned potential NEP89 and a ZBL repulsion, on 780 impacts of Ar at 25 to 75 eV on 13 surfaces, against cells of about 800 to 1,500 atoms, which for the amorphous ones were wider but no deeper. The projectile's fate was the same in 97%, and the energy that it kept differed by a mean 0.4% of the impact's. Where either cell lost an atom off its top, both lost as many in about 70%. The counts of broken bonds differed by 28% of their mean. This sort of impact hasn't been checked against measurements.", "doubts": ["Some of these results are doubtful; see the notes after them."], "depths": "Depths count down from the host's top, which is the highest atom of its own elements in the slab at rest, outside any loose molecule, and are negative above that. Bonds are judged by distance.", "first_atoms_near_the_line_of_flight_in_r²SCAN": [{"atom": "O", "depth_Å": -1.19, "off_the_line_by_Å": 1.47, "bonded_to": "3 W", "its_shortest_bond_Å": 1.99, "Bader_charge_e": -1.05}, {"atom": "O", "depth_Å": -1.19, "off_the_line_by_Å": 1.59, "bonded_to": "3 W", "its_shortest_bond_Å": 1.99, "Bader_charge_e": -1.05}, {"atom": "O", "depth_Å": -1.19, "off_the_line_by_Å": 1.95, "bonded_to": "3 W", "its_shortest_bond_Å": 1.99, "Bader_charge_e": -1.05}, {"atom": "W", "depth_Å": 0.0, "off_the_line_by_Å": 1.43, "bonded_to": "10 W and 3 O", "its_shortest_bond_Å": 1.99, "Bader_charge_e": 1.02}], "outcome_in_r²SCAN": "The Ar is reflected, and keeps 4.30 eV (17.2% of its energy). Nothing else leaves within 701 fs. No bond is left broken or new.", "the_trajectory_in_r²SCAN": {"fs": 701, "steps": 313, "the_projectile's_greatest_depth_Å": -1.23, "its_closest_approaches_Å": {"O": 1.86, "W": 1.82}, "what_came_clear": [{"what": "Ar", "through": "the top", "clear_after_fs": 128, "kinetic_energy_far_away_eV": 4.3, "degrees_from_the_normal": 12, "turned_by_degrees": 168, "cost_of_the_rest_of_its_way_when_taken_out_eV": 0.02}], "greatest_kinetic_energy_of_one_of_the_slab's_atoms_eV": {"W": {"in_the_trajectory": 2.52, "from_a_head-on_collision_of_two_free_atoms": 14.66}, "O": {"in_the_trajectory": 3.5, "from_a_head-on_collision_of_two_free_atoms": 20.42}}, "where_the_energy_is_at_the_end_eV": {"the_motion_of_all_that_left": 4.3, "the_motion_of_all_that_stayed": 4.39, "potential_energy": 6.76, "taken_up_by_friction": 9.84, "lost_by_the_total's_error": -0.3}, "some_steps": {"columns": ["fs", "the projectile's depth, Å", "its kinetic energy, eV", "its nearest atom, Å", "the slab's kinetic energy, eV", "the potential energy, eV"], "rows": [[1.2, -4.16, 25.01, "O 3.31", 0.0, -0.03], [7.1, -3.51, 24.77, "O 2.75", 0.0, 0.16], [13.0, -2.87, 23.18, "O 2.25", 0.03, 1.68], [19.1, -2.26, 17.5, "O 1.91", 0.68, 6.71], [27.5, -1.62, 8.0, "O 1.95", 3.32, 13.54], [36.3, -1.26, 0.72, "W 1.82", 5.26, 18.92], [50.8, -1.46, 2.38, "O 1.95", 7.46, 15.08], [68.6, -2.09, 3.53, "O 2.40", 5.75, 15.64], [84.6, -2.77, 4.14, "O 2.98", 5.71, 15.02], [98.6, -3.39, 4.26, "O 3.04", 7.33, 13.19], [113.9, -4.07, 4.33, "O 3.31", 5.13, 15.28], [127.5, -4.69, 4.32, "O 3.84", 6.84, 13.45], [168.2, null, null, null, 7.61, 12.26], [666.5, null, null, null, 4.69, 6.93]]}}, "the_hardest_collision": {"about": "The step with the greatest force on the projectile, before anything had left. Its potential energy counts from the slab at rest and the projectile far away, and is a single point in each method on r²SCAN's structures. ", "fs": 36.3, "depth_Å": -1.26, "nearest_atom": "W", "distance_Å": 1.82, "r²SCAN_force_eV_per_Å": 25.9, "the_projectile's_kinetic_energy_eV": 0.72, "potential_energy_eV": {"r²SCAN": 18.92, "r²SCAN+rVV10": 18.66, "PBEsol": 17.77, "RPBE": 19.95}, "the_methods'_spread": "2.18 eV, which is 9% of the impact's energy"}, "starting_structure": {"about": "36 atoms at and beneath the first contact, relaxed in r²SCAN. All places are in Cartesian Å, with x and y from the aim, and z from the host's top. The line of flight crosses x = y = 0 at z = 0.00.", "cell": [[8.579, -10.784, 0.0], [13.821, 4.044, 0.0], [0.0, 0.0, 24.1]], "atoms": ["O -0.44 1.40 1.19", "O -0.91 -1.29 1.19", "O 1.95 0.05 1.19", "O 1.47 -2.64 1.19", "O -3.30 0.05 1.19", "O 2.42 2.75 1.19", "O -2.82 2.75 1.19", "O 0.04 4.10 1.19", "O -1.39 -3.99 1.19", "O 4.33 -1.30 1.19", "O -3.78 -2.64 1.19", "O 4.80 1.40 1.19", "W 0.79 -1.19 0.00", "W -1.59 0.15 0.00", "W 1.27 1.50 0.00", "W -1.11 2.85 0.00", "W -2.07 -2.54 0.00", "W 3.65 0.15 0.00", "W 0.32 -3.89 0.00", "W 3.18 -2.54 0.00", "W -3.97 1.50 0.00", "W 1.75 4.20 0.00", "W -4.45 -1.19 0.00", "W 4.13 2.85 0.00", "W -0.21 0.89 -2.24", "W -0.69 -1.81 -2.24", "W 2.17 -0.46 -2.24", "W -3.07 -0.46 -2.24", "W -2.59 2.24 -2.24", "W 2.65 2.24 -2.24", "W 1.70 -3.15 -2.24", "W 0.27 3.59 -2.24", "W -1.16 -4.50 -2.24", "W 0.73 -1.11 -4.49", "W -1.65 0.24 -4.49", "W 1.21 1.59 -4.49"]}, "notes_on_the_results": {"doubts": ["The run reached its limit of time at 701 fs, so more might yet have happened."]}, "run_times": ["r²SCAN relaxation in VASP (156 atoms): 6,117 s on 32 vCPUs (AMD EPYC).", "single points of a free atom or molecule in VASP, in several spin states (r²SCAN) (1 atoms): 32 s on 16 vCPUs (AMD EPYC).", "a leg of a r²SCAN trajectory in VASP, 9 runs (157 atoms): 11,931 to 13,208 s each on 32 vCPUs (AMD EPYC, Intel Xeon).", "single points in VASP (r²SCAN, r²SCAN+rVV10, PBEsol, RPBE), 2 runs (156 to 157 atoms): 2,178 to 2,553 s each on 32 vCPUs (AMD EPYC, Intel Xeon).", "single points of a free atom or molecule in VASP, in several spin states (r²SCAN, r²SCAN+rVV10, PBEsol, RPBE) (1 atoms): 54 s on 16 vCPUs (AMD EPYC).", "r²SCAN single point in VASP, with Bader's charges by critic2 (156 atoms): 2,595 s on 32 vCPUs (AMD EPYC)."]}